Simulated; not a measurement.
{"step": "CH2CHNCCH2* → CH2CNCCH2* + H*", "face": "CoSi₂(110)", "about": "Part of a network of reactions for the thermal atomic layer deposition of CoSi2 on itself. The slab was cut from the crystal at rev-vdW-DF2's lattice (a = 5.349 Å), and is 7.6 Å thick, with its lowest 60% of atoms held and Co and Si outermost. In rev-vdW-DF2 its surface energy is 16% above that of the lowest face that was tried, (111), at chemical potentials midway between those of the film's equilibria with its two neighbouring solids. In rev-vdW-DF2's tests of this slab with Cl, CO and an adatom, a finer k-mesh than the energies' moved an energy of adsorption by up to 0.03 eV (1.8%), a wider cell (where the site was the same) by 0.02 eV (1.3%), and more held layers by 0.03 eV (1.8%), where the percentages are of those energies' mean size.", "method": "Plane-wave PAW DFT in our DFT code. rev-vdW-DF2 made the structures and vibrations, from starts that learned potentials proposed, and r²SCAN+rVV10, optB88-vdW and RPBE are single points on those structures. optB88-vdW is close kin to rev-vdW-DF2, so their agreement shows little, and RPBE has no dispersion, so it binds large fragments too weakly. A star marks what is adsorbed. Each fragment is alone in its cell on a clean face, where a film that grows is crowded and rough. Energies are electronic, with no zero-point energy unless they say so. The slab is Co30Si60, with its lowest 54 atoms held, in a cell of 1.21 nm² by 25 Å, with a dipole correction. Its k-mesh is 2×2 shifted for structures and 3×3 shifted for energies, which are extrapolated from a Gaussian smearing of 0.2 eV. Each energy had a search for lower electronic states. rev-vdW-DF2's also tested for a magnet, and the other methods have spin only where it found one. Wavenumbers are with the slab held still, so by the reduced mass the stretch of a bond to one of its atoms is too low, by up to about half where that atom is much the lighter. Reactants and products are each at their lowest found, and apart, from runs that aren't among those timed here. Free molecules and solids were relaxed in rev-vdW-DF2 too, in cells and meshes of their own, and each method has one cutoff for them and the slab. Atoms count as bonded within 1.22 times the sum of their covalent radii plus 0.1 Å, and hollows of different stacking aren't told apart.", "search": "The learned potential PET-MAD began 18 scans and 40 guesses with the bonds half made, and refined the lowest, which it also tried at 24 other places. Another learned potential climbed from 32 copies of the lowest tops. DFT tried 1 of the lowest paths, and a lower one may exist. Moves between sites and conformers are taken to be faster than the step. One calculator jumped between all these structures, which is the likely cause of any warning on its trajectory's energy.", "known_errors": ["Against 15 barriers of small molecules on Ru, Rh, Ir and NiAl, derived from measurements (three are those of functionals that match molecular beams, one of them RPBE), the mean absolute error was 0.41 eV (46% of the mean size) in rev-vdW-DF2, 0.50 (55%) in r²SCAN+rVV10, 0.35 (39%) in optB88-vdW and 0.16 (18%) in RPBE. On average rev-vdW-DF2 put the 7 from the gas 0.56 eV (77%) too low, the 5 splittings on the surface 0.29 eV (31%) too low and the 3 recombinations 0.28 eV (22%) too high. In rev-vdW-DF2, 29 differences between them of over 0.2 eV (0.87 on average) were 58% off, and 86% had the right sign. So rev-vdW-DF2 missed our pass mark (0.2 eV and 25%, with differences under 50% off and 85% right in sign). RPBE met it. Trends between faces are barely tested. No measured case had a halogen, a precursor or a large ligand, or was on Mo or a silicide.", "A random 162 steps were searched again on PET-MAD alone, about three times as hard and from another seed. In rev-vdW-DF2 its top was over 0.1 eV lower (about 14% of a typical barrier) in 24, and that much higher in 11. Only 10 of the lower ones were converged saddles that lead to the products, and those were at most 0.5 eV lower.", "As a test of the program alone, VASP made r²SCAN+rVV10 single points on the same structures for 1099 steps of smaller fragments without spin. Its barriers differed from our DFT code's by a mean 0.004 eV (0.6% of their mean size), and by at most 0.03."], "outcome": "The top is a saddle that was converged on DFT's forces, with a negative curvature along its mode. DFT relaxations from its two sides gave the structures before and after it. Those could stop at 0.05 eV/Å, so either may be a shelf and no true minimum.", "top_above_the_reactants_eV": {"rev-vdW-DF2": 0.81, "r²SCAN+rVV10": 0.8, "optB88-vdW": 0.96, "RPBE": 0.86, "range": "0.16 eV, 19% of their mean size (0.16 eV without RPBE)"}, "top_above_the_free_molecule_eV": {"rev-vdW-DF2": -2.18, "r²SCAN+rVV10": -2.64, "optB88-vdW": -2.03, "RPBE": -0.71, "range": "1.93 eV, 102% of their mean size (0.61 eV without RPBE)", "signs": "agree"}, "reaction_energy_eV": {"rev-vdW-DF2": 0.15, "r²SCAN+rVV10": 0.08, "optB88-vdW": 0.29, "RPBE": 0.26, "range": "0.21 eV, 108% of their mean size (0.21 eV without RPBE)", "signs": "agree"}, "rates": {"about": "By transition-state theory, at kT/h over the highest in free energy of the top and the two sides, with no tunnelling, diffusion or count of equivalent paths. Where two fragments meet, a constant is per site, and is to be multiplied by both coverages. The adsorbate's atoms vibrate harmonically on a rigid slab, with imaginary modes and those under 50 cm⁻¹ raised to that, which understates the entropy of what is loosely bound.", "°C": [200, 300, 400], "forward": {"rev-vdW-DF2_zero_point_change_to_the_top_eV": -0.18, "rev-vdW-DF2_prefactor_over_the_top_at_300_°C_per_s": "2.3e+13", "log10_rate_constant_per_s": {"rev-vdW-DF2": [6.6, 7.9, 8.8], "r²SCAN+rVV10": [6.6, 7.9, 8.8], "optB88-vdW": [5.0, 6.5, 7.7], "RPBE": [6.0, 7.4, 8.4], "range": [1.6, 1.4, 1.1], "range_without_RPBE": [1.6, 1.4, 1.1]}}, "backward": {"rev-vdW-DF2_zero_point_change_to_the_top_eV": -0.04, "rev-vdW-DF2_prefactor_over_the_top_at_300_°C_per_s": "9.2e+12", "log10_rate_constant_per_s": {"rev-vdW-DF2": [6.3, 7.5, 8.4], "r²SCAN+rVV10": [5.6, 6.9, 7.9], "optB88-vdW": [6.2, 7.4, 8.3], "RPBE": [6.9, 8.0, 8.8], "range": [1.3, 1.1, 0.9], "range_without_RPBE": [0.7, 0.6, 0.5]}}, "from_the_gas": {"about": "Of an ideal gas that is trapped at every collision, and then either leaves or takes this step, on 15 sites a nm².", "collisions_per_site_and_s_at_10_Pa": [9900.0, 9000.0, 8300.0], "log10_chance_per_collision": {"rev-vdW-DF2": [0.0, 0.0, 0.0], "r²SCAN+rVV10": [0.0, 0.0, 0.0], "optB88-vdW": [0.0, 0.0, 0.0], "RPBE": [0.0, -0.4, -1.1], "range": [0.0, 0.4, 1.1], "range_without_RPBE": [0.0, 0.0, 0.0]}}}, "in_rev-vdW-DF2": {"apart": {"CH2CHNCCH2*": "C to 1 Si (×4); N to 1 Co", "CH2CNCCH2*": "C to 1 Co (×2); C to 1 Si; N to 1 Si; C to 1 Co and 1 Si", "H*": "H to 1 Co and 1 Si"}, "along_the_path": {"before": {"eV_against_the_top_on_the_structures_mesh": -0.49, "parting_C6–H7_Å": 1.1, "bonded": "C to 1 Co (×2); C to 1 Si (×2); N to 1 Si"}, "top": {"eV_against_the_top_on_the_structures_mesh": 0.0, "parting_C6–H7_Å": 1.72, "bonded": "C to 1 Co; C to 1 Co and 1 Si (×2); N to 1 Si; H to 1 Co; C to 1 Si"}, "after": {"eV_against_the_top_on_the_structures_mesh": -0.34, "parting_C6–H7_Å": 2.74, "bonded": "C to 1 Co; C to 1 Co and 1 Si (×2); N to 1 Si; H to 1 Co and 1 Si; C to 1 Si"}}, "at_the_top": {"bonds_to_the_slab_Å": {"C1–Co(s)": [2.19], "C4–Si(s)": [1.88], "C4–Co(s)": [2.31], "N5–Si(s)": [1.86], "C6–Co(s)": [1.93], "C6–Si(s)": [2.28], "H7–Co(s)": [1.52], "C8–Si(s)": [2.03]}, "own_bonds_Å": {"C1–C4": 1.4, "C4–N5": 1.42, "N5–C6": 1.35, "C6–C8": 1.44}, "bader_charge_e": -1.94, "bader_charges_e": {"C1": -0.13, "C4": -0.33, "N5": -1.4, "C6": 0.27, "C8": -0.48}, "work_function_eV": {"clean": 5.09, "with_it": 4.54}, "d_band_centre_of_the_bonded_atoms_when_clean_eV": -1.17, "largest_move_of_a_slab_atom_Å": 0.33, "wavenumbers_cm-1": "720i 184 209 263 271 335 363 378 438 462 526 557 637 705 756 834 850 908 981 1100 1107 1320 1329 1402 1454 1837 3002 3036 3076 3113", "structure_Å": "C1 0.00 0.00 2.16; H2 -0.57 0.62 2.85; H3 1.05 -0.15 2.42; C4 -0.62 -0.95 1.34; N5 -1.99 -1.24 1.18; C6 -3.13 -0.53 1.36; H7 -4.53 -1.50 1.60; C8 -3.24 0.81 1.88; H9 -2.38 1.31 2.33; H10 -4.18 1.01 2.41; Co(s) 0.54 0.64 0.13; Si(s) 0.30 -1.77 -0.09; Si(s) -2.50 -2.51 -0.09; Co(s) -4.47 -1.15 0.12; Si(s) -3.84 1.14 -0.03"}}, "notes": ["No barrier was sought between the gas and its adsorbed state."], "doubts": ["Some of these results are doubtful; see the notes after them."], "notes_on_the_results": {"doubts": ["CH2CHNCCH2* moves distant atoms of the slab by up to 0.42 Å, so its energy may include a change of the face itself."]}, "run_times": ["a search for a fragment's poses with the learned potential PET-MAD (100 atoms): 1,074 s on 16 vCPUs (AMD EPYC).", "a search for a step's saddles with the learned potential PET-MAD (100 atoms): 1,159 s on 16 vCPUs (Intel Xeon).", "rev-vdW-DF2 search for a saddle and its ends in our DFT code, with the learned potential PET-MAD choosing the steps (100 atoms): 508 s on 16 vCPUs (AMD EPYC).", "rev-vdW-DF2 relaxation of a slab in our DFT code (90 atoms): 25 s on 16 vCPUs (AMD EPYC).", "rev-vdW-DF2 single point on a slab in our DFT code, with a search for lower electronic states, 3 runs (90 to 100 atoms): 59 to 470 s each on 16 vCPUs (AMD EPYC, Intel Xeon).", "r²SCAN+rVV10 single point on a slab in our DFT code, with a search for lower electronic states, 2 runs (90 to 100 atoms): 132 to 207 s each on 16 vCPUs (AMD EPYC).", "optB88-vdW single point on a slab in our DFT code, with a search for lower electronic states, 2 runs (90 to 100 atoms): 122 to 154 s each on 16 vCPUs (Intel Xeon).", "RPBE single point on a slab in our DFT code, with a search for lower electronic states, 2 runs (90 to 100 atoms): 38 to 95 s each on 16 vCPUs (AMD EPYC, Intel Xeon).", "searches for saddles and their ends with a learned potential, and not DFT (100 atoms): 15 s on one shared H100.", "rev-vdW-DF2 force constants of an adsorbate by finite differences in our DFT code, 2 runs (100 atoms): 437 to 474 s each on 16 vCPUs (AMD EPYC)."]}